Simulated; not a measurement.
{"property": "core-level binding energies and their shifts (XPS)", "surface": "bare Cu(111)", "species": "What this step leaves on the surface.", "step": "Ligand's decomposition on a metal, on bare Cu(111): first NMe₂ is adsorbed alone; and in this step it breaks at its C–H bond", "equation": "NMe₂* → MeN=CH₂* + H*", "notation": "A star marks what is bound to the surface.", "molecules": ["HNMe₂, dimethylamine"], "structure_from": "r²SCAN+rVV10 in our DFT code relaxed it, after a search with a learned potential. In that functional the step's energy is +0.17 eV, where a negative one is downhill. That doesn't show that the step occurs, and the product may have lower forms.", "series": ["Core levels after a step on several surfaces: first NMe₂ is adsorbed alone; and in this step it breaks at its C–H bond, changing the surface", "Core levels after a step on bare Cu(111): first L is adsorbed alone; and in this step it breaks at its C–H bond, changing the ligand L"], "slab": "The slab was cut from the bulk crystal, with 4 atomic layers. The lowest 2 are held at the bulk's places. Here its cell has 64 Cu, 2 C, N and 6 H in all, on 0.88 nm², which makes 1.14 of the added species per nm².", "definition": "A binding energy is the energy that takes one electron out of that atom's core shell, with the other electrons relaxed and the nuclei held, as in the main line of an X-ray photoelectron spectrum (XPS). It counts from the Fermi level. For a shift from a gas, the clean face's work function is added. A shift is this line less the other, so that a positive one is a higher binding energy. Its initial-state part is the change in the depth of the shell's Kohn–Sham level without a hole, and its final-state part is the rest, which is negative where the hole is better screened. Satellites, multiplets and vibrations are left out.", "method": "Plane-wave PAW DFT in VASP 6.6.1, in r²SCAN, RPBE and PBEsol, all on that one structure, with a cutoff of 450 eV, real-space projectors, Gaussian smearing of 0.15 eV, a shifted 4×4 mesh, and the Coulomb kernel cut off across the vacuum. The PAW files are Cu, C, N_GW and H. Each energy is the difference of two self-consistent total energies, with and without the hole (ΔSCF). The hole is spherical and has no spin, and the rest of the core is frozen. The runs have no spin. The electron goes to the Fermi level. Our own classical correction, for a charge and its mirror image with the calculated dipole, takes out the repulsion of the hole's periodic images. Charges are Bader's, from critic2, and count the hole's own. They're only a rough guide to a shift, since a hole makes its atom's basin swell, and the border between two atoms of one element moves easily. So a species' gain of Bader electrons overstates what the hole draws from the slab, most of all where its atom is bonded to the surface. A bond here is a distance within about 0.4 Å of the sum of two covalent radii.", "scale": "The calculation gives only differences, so each functional is made to match one measured line of each element, which no shift depends on: N 1s at 405.52 eV in NH3 gas (as given by Jana and Herbert, 2023); C 1s at 290.84 eV in CH4 gas (as given by Wang and Chong, 2025); Cu 2p3/2 at 932.7 eV from the Fermi level in copper (as given by the X-Ray Data Booklet).", "known_errors": "Our lab check was on faces of metals, clean and with atoms or small molecules. r²SCAN missed 19 measured shifts of the substrate's own top atoms by 0.07 eV on average, or 20% of their mean size (RPBE by 0.06 eV and PBEsol by 0.06 eV), and by 0.1 at most, and had the right sign in 15 of the 15 of 0.2 eV or more. It missed 34 binding energies by 0.20 eV on average, or 0.05% (RPBE by 0.26 eV and PBEsol by 0.27 eV), and by 0.7 at most. In a change of those from one species or surface to another it missed by 0.29 eV, or 23% of the changes' mean size. That met our own marks. It had no case like this one, with such a species on this sort of substrate, so these values' errors may be larger. On the molecules by which we chose the PAW files, r²SCAN's shifts differed on average from those of all-electron PySCF, whose whole core relaxes, by 0.04 eV for N (1%; 8 molecules; 0.02 eV in the final-state part alone), 0.05 eV for C (1%; 10 molecules; 0.03 eV in the final-state part alone) and 0.09 eV for Cu (16%; 3 molecules; 0.10 eV in the final-state part alone). In tests on Al, Cu or Ru, a line moved by 0.02 eV on average and 0.07 at most with the holes twice as far apart, at the same coverage (6 holes, in PBEsol); by 0.01 eV on average and 0.02 at most with a finer k-mesh (6 holes, in PBEsol); by 0.04 eV on average and 0.14 at most with a cutoff of 600 eV and exact projectors (6 holes, in r²SCAN). At the top of a tall species the holes' distance moved one by 0.11 eV. No thicker slab of a metal was tested. No shift of a surface species from a free molecule was checked against measurements, and such a one also has the error of the face's vacuum level. The lines are for this coverage, and include the field of the species in the other cells. In three PBEsol tests outside metals, a quarter of the coverage moved a line by 0.14 to 0.37 eV, or 14 to 27% of the species' change to the vacuum level. A line also depends on its structure: bonds 0.02 Å shorter moved one molecule's Hf 4f by 0.22 eV.", "substrate": {"about": "Its own lines are of a hole in a supercell of 64 atoms of the bulk crystal, at the slab's calculated lattice. The scales' crystals have lattices of their own, so even a pure metal's line can differ a little from the one that sets its scale.", "binding_energy_eV": {"Cu 2p3/2": {"r²SCAN": 932.8, "RPBE": 932.81, "PBEsol": 932.81}}, "clean_face's_work_function_eV": {"r²SCAN": 4.85, "RPBE": 4.61, "PBEsol": 4.92}, "work_function_with_the_species_in_r²SCAN_eV": 3.59}, "lines": [{"line": "N 1s", "atom": "N1", "which_is": "N in C2H5N, bonded to 2 C, and to Cu of the surface", "atoms_like_it_with_itself": 1, "bond_lengths_ang": {"C": [1.27, 1.46], "surface Cu": [2.05]}, "height_over_the_clean_face's_outermost_heavy_atom_ang": 2.2, "binding_energy_eV": {"r²SCAN": 399.09, "RPBE": 399.0, "PBEsol": 399.16}, "shifts": [{"from": "free HNMe2's N bonded to H and 2 C", "eV": {"r²SCAN": -0.91, "RPBE": -1.23, "PBEsol": -0.88}, "initial-state_part_in_r²SCAN_eV": 3.05, "final-state_part_in_r²SCAN_eV": -3.96}], "in_r²SCAN": {"bader_charge_without_and_with_the_hole_e": [-1.25, -1.22], "species'_gain_of_bader_electrons_with_the_hole": 0.89, "correction_for_the_hole's_images_already_included_eV": 0.0}}, {"line": "C 1s", "atom": "C2", "which_is": "C in C2H5N, bonded to 2 H and N", "atoms_like_it_with_itself": 1, "bond_lengths_ang": {"H": [1.09, 1.09], "N": [1.27]}, "height_over_the_clean_face's_outermost_heavy_atom_ang": 2.9, "binding_energy_eV": {"r²SCAN": 285.01, "RPBE": 284.89, "PBEsol": 284.96}, "shifts": [{"from": "free HNMe2's C bonded to 3 H and N", "eV": {"r²SCAN": -1.54, "RPBE": -1.85, "PBEsol": -1.52}, "initial-state_part_in_r²SCAN_eV": 2.58, "final-state_part_in_r²SCAN_eV": -4.12}], "in_r²SCAN": {"bader_charge_without_and_with_the_hole_e": [0.67, -0.65], "species'_gain_of_bader_electrons_with_the_hole": 0.93, "correction_for_the_hole's_images_already_included_eV": 0.0}}, {"line": "C 1s", "atom": "C3", "which_is": "C in C2H5N, bonded to 3 H and N", "atoms_like_it_with_itself": 1, "bond_lengths_ang": {"H": [1.09, 1.09, 1.09], "N": [1.46]}, "height_over_the_clean_face's_outermost_heavy_atom_ang": 2.9, "binding_energy_eV": {"r²SCAN": 285.99, "RPBE": 285.95, "PBEsol": 285.85}, "shifts": [{"from": "free HNMe2's C bonded to 3 H and N", "eV": {"r²SCAN": -0.57, "RPBE": -0.79, "PBEsol": -0.63}, "initial-state_part_in_r²SCAN_eV": 1.84, "final-state_part_in_r²SCAN_eV": -2.41}], "in_r²SCAN": {"bader_charge_without_and_with_the_hole_e": [0.32, -0.8], "species'_gain_of_bader_electrons_with_the_hole": 0.49, "correction_for_the_hole's_images_already_included_eV": -0.07}}, {"line": "Cu 2p3/2", "atom": "Cu4", "which_is": "surface Cu bonded to 9 Cu, and to N of the species", "atoms_like_it_with_itself": 1, "bond_lengths_ang": {"Cu": "2.52 to 2.62", "species N": [2.05]}, "height_over_the_clean_face's_outermost_heavy_atom_ang": 0.2, "binding_energy_eV": {"r²SCAN": 932.54, "RPBE": 932.55, "PBEsol": 932.56}, "shifts": [{"from": "the substrate's own line", "eV": {"r²SCAN": -0.26, "RPBE": -0.26, "PBEsol": -0.25}, "initial-state_part_in_r²SCAN_eV": -0.18, "final-state_part_in_r²SCAN_eV": -0.08}], "in_r²SCAN": {"bader_charge_without_and_with_the_hole_e": [0.18, 0.67], "correction_for_the_hole's_images_already_included_eV": 0.0}}, {"line": "Cu 2p3/2", "atom": "Cu5", "which_is": "surface Cu bonded to H and 9 Cu", "atoms_like_it_with_itself": 3, "bond_lengths_ang": {"H": [1.74], "Cu": "2.50 to 2.59"}, "height_over_the_clean_face's_outermost_heavy_atom_ang": 0.0, "binding_energy_eV": {"r²SCAN": 932.73, "RPBE": 932.74, "PBEsol": 932.74}, "shifts": [{"from": "the substrate's own line", "eV": {"r²SCAN": -0.07, "RPBE": -0.07, "PBEsol": -0.07}, "initial-state_part_in_r²SCAN_eV": -0.14, "final-state_part_in_r²SCAN_eV": 0.07}], "in_r²SCAN": {"bader_charge_without_and_with_the_hole_e": [0.06, 0.55], "range_of_the_like_atoms'_initial-state_shifts_from_this_one_eV": [-0.04, 0.02], "correction_for_the_hole's_images_already_included_eV": 0.0}}], "agreement_of_the_functionals": {"shifts_whose_sign_they_agree_on": 4, "shifts_whose_sign_they_disagree_on": 0, "other_shifts_within_0.1_eV_of_zero_in_one_or_more": 1, "their_mean_span": "0.18 eV, or 27% of the shifts' mean size"}, "clean_face's_top_atoms'_binding_energies_in_r²SCAN_eV": ["Cu bonded to 9 Cu, 0.0 Å deep: 932.48", "Cu bonded to 12 Cu, 2.0 Å deep: 932.77"], "structure": {"about": "In Å, with z along the outward normal. The atoms with lines are numbered, and the rest of the species and the slab's nearest atoms follow.", "cell_ang": [[10.07, 0.0, 0.0], [-5.035, 8.721, 0.0], [0.0, 0.0, 21.0]], "atoms": ["N1 0.00 0.00 0.00", "C2 0.19 -1.05 0.69", "C3 -0.23 1.25 0.70", "Cu4 -0.04 0.02 -2.05", "Cu5 -1.35 -2.20 -2.22", "H 0.36 -2.00 0.19", "H 0.18 -1.02 1.78", "H -1.20 1.66 0.39", "H 0.53 1.98 0.39", "H -0.21 1.12 1.79", "H -2.59 -1.47 -1.25", "Cu -1.32 -3.63 -4.27", "Cu -0.08 -1.44 -4.23", "Cu -3.85 -2.18 -2.18", "Cu -2.58 -4.38 -2.24", "Cu 2.48 -0.01 -2.26", "Cu 1.20 2.21 -2.27", "Cu -2.61 -0.01 -2.20", "Cu -0.06 -4.36 -2.25", "Cu -2.58 -1.46 -4.30", "Cu -1.34 2.20 -2.27", "Cu 1.21 -2.21 -2.28", "Cu 1.17 0.71 -4.24", "Cu -1.31 0.70 -4.22", "Cu -3.84 -3.63 -4.26", "Cu 1.19 -3.64 -4.29"]}, "run_times": ["the ground state of a slab in VASP, in PBEsol and then RPBE and then r²SCAN (73 atoms): 1,439 s on 16 vCPUs (Intel Xeon).", "a core hole of a slab in VASP, in PBEsol and then RPBE and then r²SCAN, 5 runs (73 atoms): 1,387 to 3,250 s each on 16 vCPUs (AMD EPYC, Intel Xeon)."]}